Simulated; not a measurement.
{"formula": "Nb5RuIr4", "space_group": "P4/mmm", "property": "optical response and colour of a metal", "method": {"name": "r²SCAN", "program": "dft", "known_error": "In our tests on 21 metals, its reflectance near 633 nm missed the measured one by 4 percentage points in the median, but by 19 to 28 in copper, TiN and AuAl₂, and in an earlier test by 38 in VN."}, "notes": ["The spectrum is that of independent particles, without local fields or spin–orbit coupling. The free electrons' damping isn't calculated, but taken as 0.1 eV. The transitions between bands are smeared by 0.1 eV, and their lifetimes, which would smooth peaks and dips, are left out.", "A reflectance is a flat surface's at normal incidence, and the colour is that of its mirror reflection in daylight. They and ε are means over polarisations. The film is free-standing and has that mean ε, and the sunlight is AM1.5G. The sphere is far smaller than the wavelength, and a value for a range is a mean over photon energy.", "The lowest plasmon is taken as the first energy at which ε₁ rises through zero with an ε₂ under 2, or under 5 if that zero is sharp. The strongest peak of energy loss can lie far higher. Over 8 eV ε₁ often grazes zero, so the plasmon can be many eV wide, and another zero could have counted. Its energy hasn't been tested against measurement."], "values": {"unscreened_plasma_energy_of_free_electrons_eV": 6.92, "least_unscreened_plasma_energy_over_polarisations_eV": 5.79, "polarisation_of_plasmon_and_onset": "across c", "lowest_plasmon_eV": 13.06, "interband_onset_eV": null, "reflectance_percent": {"450 nm": 62, "550 nm": 59, "633 nm": 53, "650 nm": 51}, "permittivity_at_633_nm": {"ε1": 14, "ε2": 25}, "interband_ε2": {"0.5 eV": 75, "0.75 eV": 34, "1 eV": 17, "1.25 eV": 9.9, "1.5 eV": 9.8, "2 eV": 26, "3 eV": 27, "5 eV": 14}, "colour_CIELAB": {"L*": 81, "a*": -3, "b*": -4, "C*": 5}, "sunlight_absorbed_by_an_opaque_piece_percent": 35, "daylight_through_a_10_nm_film_percent": 13, "width_of_hyperbolic_range_eV": 0.0, "absorption_of_a_small_sphere_in_water_um2_per_um3": {"400 to 700 nm": 7.9, "700 to 1350 nm": 6.2}, "mean_interband_ε2_from_800_to_2500_nm": 24}, "structure": {"cell": {"a": 2.88, "c": 19.075}, "sites": [["Nb", "1a", 0, 0, 0], ["Nb", "2g", 0, 0, 0.2013], ["Nb", "2g", 0, 0, 0.4032], ["Ru", "1d", 0.5, 0.5, 0.5], ["Ir", "2h", 0.5, 0.5, 0.1007], ["Ir", "2h", 0.5, 0.5, 0.3028]], "relaxed_in": "r²SCAN", "starting_structure": "a calculated one from the Alexandria database"}, "ground_state": {"method": "r²SCAN", "program": "dft", "energy_above_hull_meV_per_atom": 59, "magnetic_order": "none"}, "notes_on_the_results": {"notes": ["The free electrons' plasma energy is 6.92 eV (7.4 across c and 5.8 along c). The plasmon is given for light polarised across c, where the crystal conducts best. That polarisation's ε₁ first rises through zero at 1.53 eV, but with an ε₂ of 10 that is too damped to count as a plasmon. The lowest zero that is sharp, or has little loss, is the plasmon at 13.06 eV.", "Up to 8 eV, the mean ε₂ of the transitions between bands has a local peak of 34 at 2.3 eV. For light polarised across c, the ε₂ of the transitions between bands is already over 1 at 0.3 eV, the lowest energy that is looked at, so no onset is given. A clear window, in which it stays under 1 just above the plasmon, is looked for only where the plasmon lies under 5 eV.", "At 633 nm, depending on the polarisation, it reflects 54% across c and 50% along c, a contrast of 4 points.", "Between 0.5 and 5 eV, a small sphere of it in water absorbs with its most prominent peak at 1.48 eV, where its cross-section for each volume is 14 μm² per μm³ and ε is −3.7 + 10i for the polarisation that absorbs most. By 5 eV that cross-section has risen further, to 38. The sphere's plasmon needs ε₁ near −3.5 and a small ε₂.", "From 3.25 eV to 3.82 eV, ε₁ is negative for one polarisation and positive for another, and that is the widest of several such stretches. But to count as hyperbolic it has to be larger in size than ε₂ in both, and no such range is 0.05 eV wide. Within that stretch it comes nearest at 3.52 eV, where ε is −6.4 + 18i across c and 1.4 + 19i along c."]}, "run_times": {"this_property": ["r²SCAN single point with independent-particle optics (10 atoms, 484 k-points, 242-point k-mesh for the optics, 178 bands, k·p interpolation between the k-points): 2.3 min on 4 vCPUs (AMD EPYC)."]}}